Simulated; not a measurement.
{"formula": "TiNi9Al2", "space_group": "P4/mmm", "property": "magnetocrystalline anisotropy and orbital moments", "method": {"name": "r²SCAN with spin–orbit coupling, in the projected form, by second variation, summed by tetrahedra, without the spins' canting", "program": "dft", "known_error": "On 20 ferromagnetic metals in our tests, given their measured structures and orders, it had the measured easy direction for 16 and the anisotropy constant within a factor of two for 10, but another order can reverse its sign. r²SCAN has no unique form for spins that can tilt. On 60 random magnets with small cells, in the DFT code but with smearing, older PAW data and coarser k-meshes, the spin–orbit part in its multicollinear form, which we trust less, differed from the projected form's by a median of 21%, and had the other sign for 6."}, "notes": ["These values belong to the calculated collinear order, which may well not be the real one, and another order would have others.", "The anisotropy is for 0 K, and includes the dipolar energy. We haven't tested the orbital moments against measurements.", "An element's sites are numbered as they come in the structure."], "caution": "The crystal's structure or ground state is in some doubt; see the notes after the results.", "values": {"anisotropy_constant_MJ_per_m3": -0.039, "anisotropy_energy_meV_per_magnetic_atom": -0.0041, "easy_plane_at_right_angles_to": "c", "direction_is_clear_of_the_k_point_error": true, "spin_magnetisation_T": 0.14, "orbital_moments_μB": {"spins along c": {"Ni1": 0.005, "Ni2": 0.019, "Ni3": 0.016, "Ni4": 0.012}, "spins along a": {"Ni1": 0.004, "Ni2": 0.018, "Ni3": 0.022, "Ni4": 0.01}}}, "structure": {"cell": {"a": 3.547, "c": 10.573}, "sites": [["Ti", "1a", 0, 0, 0], ["Ni", "1c", 0.5, 0.5, 0], ["Ni", "2e", 0, 0.5, 0.5], ["Ni", "2h", 0.5, 0.5, 0.335], ["Ni", "4i", 0, 0.5, 0.1693], ["Al", "2g", 0, 0, 0.3358]], "relaxed_in": "r²SCAN", "starting_structure": "a calculated one from the Alexandria database"}, "ground_state": {"method": "r²SCAN", "program": "dft", "energy_above_hull_meV_per_atom": 0, "magnetic_order": "ferromagnetic", "kind_of_order_is_decided_in_this_method": false}, "notes_on_the_results": {"notes": ["Spin–orbit coupling is added to the collinear state by second variation. In r²SCAN the spin moments within atomic spheres are Ti −0.11, Ni1 0.08, Ni2 0.33, Ni3 0.32, Ni4 0.19 μB.", "The spins lie in the plane at right angles to c. Along c they cost 0.0041 meV per magnetic atom more, so K = −0.0393 MJ/m³, to within about 0.0129 from the k-points and how they are summed.", "In meV per magnetic atom, the energy along a less that along c is made of −0.0014 from spin–orbit coupling in second variation with smearing, −0.0025 from removing the smearing and −0.0002 from the dipolar fields between the atoms (without a sample's shape). Half the change in each element's spin–orbit energy is Ti +0.0002, Ni −0.0017, Al +0.0000. That splits what two elements cause together equally between them, and would add up to the first part if second order were exact. The shares leave out what removing the smearing adds, so they are at best a rough guide to which element causes the anisotropy.", "Orbital moments are means over a site's atoms, projected on orthogonalised (Löwdin) atomic orbitals, in second variation, and positive where parallel to the atom's spin.", "The anisotropy field 2|K|/M would be 0.69 T, but no field, magnetic hardness or energy product is given as a value where μ₀M is under 0.2 T.", "The dipolar part is summed over the spin density of the run without spin–orbit coupling. It leaves out each atom's field on itself, taking an atom to be all the points that lie nearest to it.", "In its projected form, r²SCAN sees the spin density only along the direction that is being tested, so a tilt of the spins away from that direction has no exchange field. Symmetry lets the spins cant when they lie along some of these directions. The projected form leaves out the energy of that canting, which can exceed the whole anisotropy, and reverse its sign.", "The finest k-mesh has 2,304 points. The directions' energies are summed on it by tetrahedra, which have no smearing but converge more slowly with the k-mesh. The density, the spin and orbital moments and the elements' shares have a Gaussian smearing of 0.1 eV. The PAW data and the cutoff, of 528 eV, are the defaults of the DFT code.", "The remaining notes are on the crystal's structure and ground state.", "The magnetic order is undecided, since the lowest states are too close to rank with confidence. DFT often gives a metal weak moments that the real one lacks, so this one's may not be real."]}, "run_times": {"this_property": ["r²SCAN single point (12 atoms, 288 k-points, spin-polarised): 43 s on 4 vCPUs (Intel Xeon).", "NumPy and SciPy, dipolar sum over the spin density: 9 s on 4 vCPUs (Intel Xeon).", "r²SCAN single point with force-theorem magnetic anisotropy, continued from the converged state (12 atoms, 288 k-points, 2,304-point k-mesh for the non-self-consistent bands, spin-polarised): 6.8 min on 4 vCPUs (Intel Xeon).", "Together these used 31 vCPU-minutes."]}}